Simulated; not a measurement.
{"formula": "KCaPS4", "space_group": "P2_1/m", "property": "Bader charges", "method": {"name": "r²SCAN+rVV10, with Bader's analysis of the density", "program": "our DFT code", "known_error": "In our tests on over 100 crystals, our DFT code's and VASP's mean charges of an element differed by 0.01 e in the median, and by about 0.3 e at most, in perchlorates, where our DFT code's match a calculation with all the electrons."}, "notes": ["A Bader charge is not an oxidation state: in a salt it's usually smaller, and in an alloy it also counts how the atoms share the space.", "Our own script averages the atoms' charges, and gives any maximum of the density on a bond between two like atoms of a non-metal or metalloid to those atoms.", "The remaining notes are on the crystal's structure and ground state.", "The gap in r²SCAN+rVV10 is typically 20 to 30% too narrow, by our tests."], "values": {"mean_charges_e": {"K": 0.85, "Ca": 1.55, "P": 1.63, "S": -1.01}, "mean_basin_volumes_Å3": {"K": 21.2, "Ca": 13.6, "P": 9.7, "S": 31.4}}, "structure": {"cell": {"a": 6.433, "b": 6.567, "c": 8.449, "beta": 107.5}, "sites": [["K", "2e", 0.2263, 0.25, 0.4329], ["Ca", "2e", 0.2668, 0.25, 0.9498], ["P", "2e", 0.7085, 0.25, 0.815], ["S", "2e", 0.8899, 0.25, 0.0592], ["S", "2e", 0.9, 0.25, 0.662], ["S", "4f", 0.4952, 0.5033, 0.2288]], "relaxed_in": "r²SCAN+rVV10", "starting_structure": "a calculated one from the Alexandria database"}, "ground_state": {"method": "r²SCAN+rVV10", "program": "our DFT code", "energy_above_hull_meV_per_atom": 0, "magnetic_order": "none"}, "run_times": {"this_property": ["Our DFT code, r²SCAN+rVV10 single point with Bader charges (14 atoms, 120 k-points): 13 s on 16 vCPUs (AMD EPYC)."]}}